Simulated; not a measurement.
{"formula": "Ca4Pd3Pt", "space_group": "P4/mmm", "property": "electric field gradients and quadrupole couplings", "method": {"name": "r²SCAN", "program": "our DFT code", "known_error": "These runs use's own PAW data, which differ from the ground state's."}, "notes": ["The gradients are for atoms at rest. Vzz is the tensor's principal value of largest size. A coupling is the size of eQVzz/h, for the isotope's tabulated quadrupole moment Q (Stone, IAEA, INDC(NDS)-0833, 2021). A site's number counts its element's sites in the structure's order.", "Spin–orbit coupling is left out, which can move the gradients at and beside Pt. In our tests it moved some heavy elements' by next to nothing, and Bi's in Bi₂Se₃ by over half.", "We haven't compared a gradient at Pt with measurement, so the known error doesn't cover it."], "caution": "Some of these results are doubtful; see the notes after them.", "values": {"sites": {"Ca": {"Vzz_1e21_V_per_m2": 0.27, "asymmetry": 0.9, "isotope": "43Ca", "quadrupole_coupling_size_MHz": 0.268, "highest_NQR_line_MHz": 0.053}, "Pd1": {"Vzz_1e21_V_per_m2": null}, "Pd2": {"Vzz_1e21_V_per_m2": null}, "Pd3": {"Vzz_1e21_V_per_m2": -0.15, "asymmetry": 0.0, "isotope": "105Pd", "quadrupole_coupling_size_MHz": 2.46, "highest_NQR_line_MHz": 0.739}, "Pt": {"Vzz_1e21_V_per_m2": -0.1, "asymmetry": 0.0, "Vzz_axis": "along c"}}}, "structure": {"cell": {"a": 4.938, "c": 6.987}, "sites": [["Ca", "4i", 0, 0.5, 0.2532], ["Pd", "1a", 0, 0, 0], ["Pd", "1b", 0, 0, 0.5], ["Pd", "1c", 0.5, 0.5, 0], ["Pt", "1d", 0.5, 0.5, 0.5]], "relaxed_in": "r²SCAN", "starting_structure": "a calculated one from the Alexandria database"}, "ground_state": {"method": "r²SCAN", "program": "our DFT code", "energy_above_hull_meV_per_atom": 14, "magnetic_order": "none"}, "notes_on_the_results": {"notes": ["In 10²¹ V/m², Vzz comes out as +0.06 (asymmetry 0.00) at Pd1 and −0.03 (asymmetry 0.00) at Pd2. That isn't given as a value, since it changes much with the k-points.", "At Pt, a coarser mesh of k-points changes the gradient by 15%.", "By Löwdin's projections in our DFT code, Pt's d orbitals hold 9.21 electrons, and dxy + dx²−y² − (dxz + dyz)/2 − dz² is −0.01, with z along the axis of Vzz. These counts move charge from anions to cations, so they compare only between sites with like neighbours, and to about 0.03 electron. A positive imbalance makes Vzz more positive, but uneven p orbitals, which aren't counted, often outweigh it.", "The gradient at Pd3 and Pt is what is left of large parts that cancel. In our repeats of gradients over 0.3 × 10²¹ V/m² that passed our other checks, our DFT code's and VASP's sizes differed by over a quarter at 3 of 36 sites of Pd.", "At Ca and Pd3, a coarser mesh of k-points may change the gradient by up to a quarter, or by 0.04 × 10²¹ V/m² where it is small.", "Where the asymmetry is near 1, Vzz's sign and axis say little."]}, "run_times": {"this_property": ["Our DFT code, r²SCAN single point with electric field gradients (8 atoms, 2,304 k-points): 30 s on 4 vCPUs (AMD EPYC).", "Our DFT code, r²SCAN single point with electric field gradients on a coarser k-mesh as a check (8 atoms, 1,134 k-points): 2.2 min on 4 vCPUs (Intel Xeon).", "Our DFT code, r²SCAN single point (8 atoms, 490 k-points): 22 s on 4 vCPUs (AMD EPYC).", "Together these used 12 vCPU-minutes."]}}